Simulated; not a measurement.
{"formula": "Na3Tl3PuBr8", "space_group": "R-3m", "property": "magnetic ordering temperature, exchange couplings and magnons", "method": {"name": "r²SCAN+U (U = 1 eV on Pu) fit to collinear orders' energies, with a classical Monte Carlo", "program": "The DFT code and UppASD 6.0.2", "known_error": "Our tests had too few crystals with such spins to give its error."}, "notes": ["These values belong to the calculated collinear order, which may well not be the real one, and another order would have others.", "The couplings are from the energies of collinear orders, with the relaxed crystal held. 6 runs were made, in cells of up to 30 atoms. The k-meshes have 24 to 25 points.", "The Curie–Weiss temperature is much rougher than an ordering temperature, and can have the wrong sign where couplings compete.", "With the same couplings, quantum spins S would have mean-field and Curie–Weiss temperatures (S + 1)/S times as large as these classical ones.", "With a U the couplings and magnons may still be too strong. Classical spins order too low, which can hide that in the temperature.", "The remaining notes are on the crystal's structure and ground state.", "With spin–orbit coupling a gap in r²SCAN+U is usually too narrow, so it needn't be nearer the real one than the gap without.", "r²SCAN+U can choose the wrong magnetic order, or give one to a crystal that really has none."], "caution": "Some of these results are doubtful; see the notes after them.", "structure": {"cell": {"a": 8.719, "c": 23.083}, "sites": [["Na", "9d", 0.5, 0, 0.5], ["Tl", "9e", 0.5, 0, 0], ["Pu", "3b", 0, 0, 0.5], ["Br", "6c", 0, 0, 0.2377], ["Br", "18h", 0.1674, 0.8326, 0.5717]], "relaxed_in": "r²SCAN+U (U = 1 eV on Pu)", "starting_structure": "a calculated one from the Alexandria database"}, "values": {"neel_temperature_K": null}, "ground_state": {"method": "r²SCAN+U", "program": "dft", "energy_above_hull_meV_per_atom": 64, "magnetic_order": "antiferromagnetic"}, "notes_on_the_results": {"notes": ["Because of the f moments of Pu, none of the figures below is given as a value.", "They are fitted to E = −Σ J e·e over pairs of unit vectors, so a positive J favours parallel spins. There are 2 couplings, out to 9.2 Å, which take in those of longer bonds. The fit misses the energies by 0.10 meV per spin, where those energies span 1.7 meV per spin. So large a misfit could hide weak couplings that matter, so the results are rough. The spins are Pu 6.0 μB, by the orders' net moments. Spin–orbit coupling is left out, and the functional describes the f moments of Pu badly, so what follows may be far from the truth.", "The chief couplings in meV, each with the first atom's number of such neighbours and how their spins lie: Pu–Pu −0.13 (6 at 8.72 Å, 67% opposed), −0.27 (6 at 9.19 Å, 67% opposed).", "All of one atom's couplings add up to: Pu +0.78 meV. In such a sum each counts as positive where it favours this order. In the model, parallel spins lie 1.6 meV per spin above this order, with the structure held.", "Cooled in UppASD, the model ends in a spiral or canted state, 0.08 meV per spin below this order. That gain is 16.7% of the cooled state's energy. In that state the Pu–Pu pairs at 8.72 Å that are opposed in this order have a mean cosine of +0.15, and the Pu–Pu pairs at 9.19 Å that are parallel in this order have a mean cosine of −0.60. The gain is under twice what the fit misses its own energies by, so it doesn't show which state is really lower.", "In a classical Monte Carlo (UppASD) the cooled state orders at 1.6 K, against 3.6 K in mean field. That state isn't the collinear order that was calculated. In one direction the order has next to no stiffness, so the Monte Carlo's figure depends much on the shape of the sample that was simulated, and isn't given as a value. The Curie–Weiss temperature is −9.1 K for these classical spins.", "The remaining notes are on the crystal's structure and ground state.", "The ground state's moments on plutonium are the spins alone, without the orbital moments that spin–orbit coupling brings. The real moments on plutonium, and their order, may be quite different, or they may vanish.", "The spins lie 8.7 Å or more apart and hardly couple, so they would be paramagnetic at all but the lowest temperatures."]}, "run_times": {"this_property": ["r²SCAN+U single point, 6 runs (30 atoms, spin-polarised): from 18 s (25 k-points) to 45 s (24 k-points) on 16 vCPUs (AMD EPYC), summing to 3.0 min.", "UppASD, classical Heisenberg Monte Carlo temperature scan with the model's ground state (2 spins and 12 couplings per cell, supercells of some thousands of spins): 44 s on 16 vCPUs (Intel Xeon).", "Together these used 59 vCPU-minutes."]}}